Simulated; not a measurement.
{"formula": "Cs2CaHgCl6", "space_group": "Fm-3m", "property": "Bader charges", "method": {"name": "r²SCAN+rVV10, with Bader's analysis of the density", "program": "our DFT code", "known_error": "In our tests on over 100 crystals, our DFT code's and VASP's mean charges of an element differed by 0.01 e in the median, and by about 0.3 e at most, in perchlorates, where our DFT code's match a calculation with all the electrons."}, "notes": ["A Bader charge is not an oxidation state: in a salt it's usually smaller, and in an alloy it also counts how the atoms share the space.", "Our own script averages the atoms' charges, and gives any maximum of the density on a bond between two like atoms of a non-metal or metalloid to those atoms.", "The values leave out spin–orbit coupling.", "The remaining notes are on the crystal's structure and ground state.", "The gap of a halide in r²SCAN+rVV10 is typically 25 to 35% too narrow, by our tests."], "values": {"mean_charges_e": {"Cs": 0.88, "Ca": 1.58, "Hg": 1.0, "Cl": -0.72}, "mean_basin_volumes_Å3": {"Cs": 38.6, "Ca": 12.6, "Hg": 18.8, "Cl": 32.3}}, "structure": {"cell": {"a": 10.654}, "sites": [["Cs", "8c", 0.25, 0.25, 0.25], ["Ca", "4a", 0, 0, 0], ["Hg", "4b", 0.5, 0.5, 0.5], ["Cl", "24e", 0.2516, 0, 0]], "relaxed_in": "r²SCAN+rVV10", "starting_structure": "a calculated one from the Alexandria database"}, "ground_state": {"method": "r²SCAN+rVV10", "program": "our DFT code", "energy_above_hull_meV_per_atom": 15, "magnetic_order": "none"}, "run_times": {"this_property": ["Our DFT code, r²SCAN+rVV10 single point with Bader charges (10 atoms, 5×5×5 k-mesh): 22 s on 4 vCPUs (Intel Xeon)."]}}